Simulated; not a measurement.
{"formula": "La2ScPd9", "space_group": "P4/mmm", "property": "orbital make-up of the electronic states", "method": {"name": "r²SCAN, with Löwdin's projections of the states", "program": "our DFT code", "known_error": "In our tests on 61 crystals, our DFT code and VASP agreed within 0.05 eV on a centre and 1 point on a share nine times in ten, but another choice of orbitals often changes a share by 10 to 60% of itself, and typically moves a centre by 0.1 eV, or by 0.3 for an early metal's d and 0.7 for a metal's p."}, "notes": ["Our DFT code projects the states on free atoms' orbitals, made orthogonal by Löwdin's method, and our own script averages over energy, so counts and shares are approximate.", "A shell's centre is the mean energy of the middle 80% of its filled states, over all its element's atoms, and its marks are the means around their 10% and 90% points. Its count includes its share of the bonds, so a formally empty shell has one too.", "Energies are from the Fermi level, and states are counted down to −12 eV, or −17 for La 5d and Sc 3d. A shell may have gaps between its marks, so its centre is a mean and needn't be a level. Weight in a distant band can pull a mark far out, and the centre too.", "Densities of states are of both spins, and are converged to about 5%, except beside narrow peaks and in dips. Those at the Fermi level are averaged over about 0.1 eV, so beside a steep edge they take in its tail.", "The d shells of La and Sc are wide enough to take in part of the neighbours' states, so their weight in the filled states and at the Fermi level can be too high.", "The f shell of La is empty in the free atom, so its count is mixed in from other states, and its weight in the filled states and at the Fermi level depends much on the projection."], "caution": "Some of these results are doubtful; see the notes after them.", "structure": {"cell": {"a": 4.143, "c": 12.293}, "sites": [["La", "2g", 0, 0, 0.3253], ["Sc", "1a", 0, 0, 0], ["Pd", "1c", 0.5, 0.5, 0], ["Pd", "2e", 0, 0.5, 0.5], ["Pd", "2h", 0.5, 0.5, 0.3276], ["Pd", "4i", 0, 0.5, 0.1524]], "relaxed_in": "r²SCAN", "starting_structure": "a calculated one from the Alexandria database"}, "values": {"filled_shells": {"La 5d": {"electrons_per_atom": 2.2, "centre_eV": -2.97, "lower_mark_eV": -4.5, "upper_mark_eV": -0.6}, "La 4f": {"electrons_per_atom": 0.3, "centre_eV": -2.46, "lower_mark_eV": -3.9, "upper_mark_eV": -1.0}, "Sc 3d": {"electrons_per_atom": 1.6, "centre_eV": -2.62, "lower_mark_eV": -4.3, "upper_mark_eV": -0.5}, "Pd 4d": {"electrons_per_atom": 9.3, "centre_eV": -2.68, "lower_mark_eV": -4.1, "upper_mark_eV": -1.1}}, "states_at_the_fermi_level_per_eV_per_atom": 0.25, "mean_states_per_eV_per_atom_in_ranges_from_the_fermi_level": {"−1.5 to 0 eV": 0.88, "−0.3 to 0 eV": 0.39, "0 to 0.3 eV": 0.22, "0 to 1.5 eV": 0.15}, "shares_at_the_fermi_level_percent": {"La 5d": 24, "Pd 4d": 21, "Sc 3d": 9, "La 4f": 2, "the rest": 44}, "states_at_the_fermi_level_per_eV_per_atom_of_its_element": {"La 5d": 0.35, "La 4f": 0.027, "Sc 3d": 0.28, "Pd 4d": 0.071}}, "ground_state": {"method": "r²SCAN", "program": "our DFT code", "energy_above_hull_meV_per_atom": 9, "magnetic_order": "none"}, "notes_on_the_results": {"notes": ["Within 1.5 eV of the Fermi level the density of states, per eV and atom and averaged over about 0.1 eV, is highest (1.70) at the lower end of that range. Within 1.5 eV of the Fermi level it is lowest (0.087) at +1.30 eV.", "The rest of the states lies in shells that aren't named, such as most elements' outer s, or in no orbital, as between the atoms. At the Fermi level it is so large that the named shells are a poor description. Most metals' empty p shells aren't projected on, so their neighbours' counts and shares take in part of that weight."]}, "run_times": {"this_property": ["Our DFT code, r²SCAN single point with density of states (12 atoms, 243 k-points, 1,536-point k-mesh for the density of states): 27 s on 16 vCPUs (AMD EPYC)."]}}